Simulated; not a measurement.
{"material": "amorphous Zr₀.₉Si₀.₁O₂ on GaP", "family": "amorphous insulators on silicon, germanium and other cubic channels", "design": {"channel": "GaP", "host": "Zr", "guest": "Si", "share": 0.1, "nitrogen": 0}, "what": "one cell of amorphous Zr₀.₉Si₀.₁O₂", "formula": "Zr30O66Si3", "method": "Quenched from the melt with the learned potential PET-MAD, which also gave the vibrations, and relaxed with its cell in r²SCAN (our DFT code). The gap with vibrations is from one snapshot, so its difference from the gap at rest is noisy. A gap is at Γ. It passes over one filled level for every 20 anions, and up to as many empty ones that are spread over fewer than ten atoms. The optical permittivity is from r²SCAN in VASP.", "check_against_measurements": {"summary": "This method failed its check, against internal photoemission from one group on 12 channels and photoemission from seven groups on silicon. Between channels, a change in the insulator's conduction edge over the channel's valence edge was 0.68 eV off (root mean square), where 0.5 was allowed and predicting no change gives 0.70. A change of insulator was 0.69 eV off for electrons, against 0.64, and 0.87 for holes, against 0.92. Without silica, both were about twice as far off as predicting no change. Against internal photoemission, the conduction edges of insulators other than silica lay 0.5 eV too low on silicon, on average, and 0.5 eV too high on germanium. Barriers for holes were 0.7 eV too high on average, and Al₂O₃'s and HfO₂'s on silicon 0.9 to 2.3 eV too high. Nine of the alloy channels weren't compared, SiGe among them. The channel's gap, which the barrier for electrons subtracts, is unchecked, as are the density, the permittivity and the bonds.", "properties": {}}, "caveats": ["By our own rule, a cell is partly crystallised if its cations' strongest Bragg peak is over half a perfect crystal's. Glassy ones have 0.15 to 0.4 of it, and some lie between.", "The hybrid's gaps of these glasses can miss those of real films by about 2 eV either way. Silica's is 9.9 eV against a measured 8.9 (Afanas'ev and Stesmans, 2000)."], "quench_ps": 13.8, "partly_crystallised": false, "density_g_cm3": 4.992, "optical_permittivity_zz": 4.252, "gap_ev": {"r2scan": 4.206, "hse06": 5.305, "dielectric_dependent_pbe0": 5.933, "dielectric_dependent_pbe0_with_vibrations": 5.699}, "cations": {"Si": {"anions_around": 4.0, "median_bond_angstrom": 1.627}, "Zr": {"anions_around": 6.3, "median_bond_angstrom": 2.117}}, "largest_force_left_ev_angstrom": 0.052, "structure_from_learned_potential": {"lattice_angstrom": [[10.893, 0.0, 0.0], [0.0, 10.893, 0.0], [0.0, 0.0, 10.893]], "sites_fractional": [["Si", 0.8951, 0.4843, 0.9735], ["Zr", 0.4442, 0.0549, 0.1787], ["Si", 0.7191, 0.2895, 0.061], ["Zr", 0.3121, 0.0167, 0.4366], ["Zr", 0.159, 0.9025, 0.177], ["O", 0.1449, 0.0837, 0.1444], ["O", 0.3478, 0.1563, 0.3237], ["Zr", 0.6791, 0.2578, 0.6093], ["O", 0.7907, 0.6524, 0.6556], ["O", 0.8257, 0.5936, 0.4167], ["O", 0.6044, 0.7097, 0.9554], ["O", 0.796, 0.5725, 0.0389], ["O", 0.2522, 0.5584, 0.133], ["Zr", 0.6629, 0.6214, 0.5141], ["O", 0.3159, 0.827, 0.7048], ["O", 0.4654, 0.9649, 0.5379], ["O", 0.5248, 0.2237, 0.5127], ["O", 0.1844, 0.4974, 0.3655], ["Zr", 0.2386, 0.1211, 0.9713], ["O", 0.8645, 0.3364, 0.0196], ["O", 0.9815, 0.0138, 0.5293], ["O", 0.0386, 0.5155, 0.6035], ["Zr", 0.9695, 0.2753, 0.8213], ["O", 0.3224, 0.6969, 0.9285], ["Zr", 0.9051, 0.1227, 0.4117], ["O", 0.4641, 0.6868, 0.1692], ["Zr", 0.9753, 0.6557, 0.702], ["Zr", 0.2349, 0.3092, 0.3364], ["O", 0.9415, 0.66, 0.2107], ["O", 0.561, 0.6891, 0.6737], ["O", 0.5658, 0.9418, 0.0934], ["O", 0.0932, 0.8087, 0.018], ["O", 0.3532, 0.9226, 0.2745], ["O", 0.6429, 0.5457, 0.2883], ["O", 0.623, 0.3589, 0.9755], ["Zr", 0.9097, 0.7703, 0.0492], ["Zr", 0.7498, 0.9917, 0.1631], ["O", 0.6004, 0.0554, 0.2915], ["O", 0.8798, 0.7196, 0.866], ["O", 0.0685, 0.2109, 0.9699], ["Zr", 0.4535, 0.8139, 0.0032], ["O", 0.1288, 0.6327, 0.8133], ["O", 0.4738, 0.9147, 0.8538], ["O", 0.3996, 0.18, 0.0494], ["Zr", 0.7499, 0.0625, 0.843], ["Zr", 0.6423, 0.6362, 0.1372], ["Zr", 0.701, 0.7448, 0.7966], ["O", 0.1537, 0.9223, 0.3848], ["Zr", 0.3825, 0.6777, 0.6241], ["O", 0.3082, 0.9437, 0.047], ["O", 0.5346, 0.3683, 0.7031], ["Zr", 0.226, 0.5255, 0.947], ["O", 0.8115, 0.9272, 0.9961], ["O", 0.6528, 0.4314, 0.5084], ["O", 0.191, 0.9993, 0.8389], ["O", 0.1423, 0.3894, 0.8283], ["O", 0.1703, 0.7211, 0.2718], ["Zr", 0.4502, 0.3921, 0.5247], ["Zr", 0.7798, 0.4193, 0.3415], ["O", 0.3445, 0.1755, 0.8148], ["O", 0.4711, 0.6003, 0.4692], ["O", 0.6832, 0.7925, 0.4418], ["O", 0.7154, 0.1427, 0.0257], ["O", 0.7448, 0.785, 0.183], ["O", 0.8074, 0.9594, 0.353], ["Zr", 0.8658, 0.7692, 0.3472], ["Zr", 0.3493, 0.5943, 0.3], ["Zr", 0.1648, 0.3994, 0.6479], ["O", 0.8729, 0.1329, 0.2169], ["O", 0.7193, 0.9115, 0.7455], ["O", 0.3722, 0.4271, 0.9186], ["O", 0.3261, 0.5063, 0.6499], ["O", 0.0583, 0.2332, 0.6674], ["O", 0.9435, 0.4012, 0.2501], ["O", 0.0147, 0.7443, 0.4674], ["O", 0.2445, 0.0475, 0.6056], ["O", 0.9347, 0.0768, 0.811], ["O", 0.8238, 0.2831, 0.4656], ["Zr", 0.0784, 0.5345, 0.2166], ["Zr", 0.4847, 0.2986, 0.865], ["Si", 0.1477, 0.7745, 0.4125], ["Zr", 0.0164, 0.2353, 0.1552], ["O", 0.903, 0.4668, 0.8274], ["O", 0.2765, 0.3081, 0.5233], ["O", 0.4006, 0.418, 0.3333], ["O", 0.0319, 0.5192, 0.0247], ["O", 0.5781, 0.1267, 0.7615], ["O", 0.7853, 0.2435, 0.7699], ["Zr", 0.1892, 0.8087, 0.8468], ["Zr", 0.0665, 0.0284, 0.6821], ["O", 0.0523, 0.8347, 0.7126], ["Zr", 0.6381, 0.9763, 0.4547], ["O", 0.9668, 0.8879, 0.2001], ["Zr", 0.4074, 0.0203, 0.7241], ["O", 0.1647, 0.3464, 0.1687], ["O", 0.2733, 0.7241, 0.4733], ["O", 0.7411, 0.0862, 0.549], ["O", 0.0704, 0.2049, 0.3505], ["O", 0.7027, 0.3198, 0.203]]}, "structure_after_r2scan": {"lattice_angstrom": [[10.887, -0.132, 0.039], [-0.132, 10.897, 0.035], [0.039, 0.035, 10.872]], "sites_fractional": [["Si", 0.8939, 0.4862, 0.9722], ["Zr", 0.4467, 0.0583, 0.1773], ["Si", 0.7188, 0.2882, 0.0602], ["Zr", 0.3173, 0.0205, 0.4378], ["Zr", 0.1605, 0.9044, 0.1796], ["O", 0.1433, 0.0839, 0.1433], ["O", 0.348, 0.1593, 0.3187], ["Zr", 0.6748, 0.255, 0.6096], ["O", 0.792, 0.6489, 0.6577], ["O", 0.8258, 0.5901, 0.4179], ["O", 0.6014, 0.7113, 0.9562], ["O", 0.7943, 0.5724, 0.0362], ["O", 0.2507, 0.5629, 0.133], ["Zr", 0.6646, 0.6167, 0.517], ["O", 0.3189, 0.8271, 0.7045], ["O", 0.4661, 0.9616, 0.5378], ["O", 0.5137, 0.22, 0.5205], ["O", 0.1829, 0.4956, 0.3642], ["Zr", 0.2379, 0.1208, 0.9708], ["O", 0.8644, 0.3373, 0.0187], ["O", 0.9781, 0.0149, 0.5297], ["O", 0.0388, 0.5147, 0.6027], ["Zr", 0.9698, 0.2759, 0.8207], ["O", 0.3212, 0.699, 0.9297], ["Zr", 0.9038, 0.1239, 0.4118], ["O", 0.4653, 0.6889, 0.1722], ["Zr", 0.9764, 0.6538, 0.7002], ["Zr", 0.236, 0.3102, 0.3316], ["O", 0.9399, 0.6597, 0.21], ["O", 0.5623, 0.6861, 0.6765], ["O", 0.5667, 0.9432, 0.0935], ["O", 0.0958, 0.8104, 0.0194], ["O", 0.3551, 0.9253, 0.2755], ["O", 0.645, 0.5428, 0.2855], ["O", 0.6244, 0.3576, 0.9745], ["Zr", 0.9124, 0.7727, 0.0493], ["Zr", 0.7487, 0.9902, 0.1634], ["O", 0.6003, 0.052, 0.2938], ["O", 0.8826, 0.7218, 0.8662], ["O", 0.0679, 0.2094, 0.9686], ["Zr", 0.4531, 0.8154, 0.0052], ["O", 0.1307, 0.6334, 0.811], ["O", 0.4698, 0.9195, 0.857], ["O", 0.4016, 0.1821, 0.0458], ["Zr", 0.7484, 0.0618, 0.8423], ["Zr", 0.6413, 0.6354, 0.1369], ["Zr", 0.7036, 0.7406, 0.7988], ["O", 0.1581, 0.9225, 0.3904], ["Zr", 0.3847, 0.6779, 0.6252], ["O", 0.3104, 0.9476, 0.0499], ["O", 0.5359, 0.3701, 0.7039], ["Zr", 0.2252, 0.527, 0.9473], ["O", 0.814, 0.9276, 0.998], ["O", 0.649, 0.4265, 0.5045], ["O", 0.1892, 0.9996, 0.8393], ["O", 0.1409, 0.3903, 0.8263], ["O", 0.1698, 0.7227, 0.2748], ["Zr", 0.4484, 0.3904, 0.5266], ["Zr", 0.7789, 0.4174, 0.3405], ["O", 0.3448, 0.177, 0.8128], ["O", 0.4729, 0.6017, 0.4706], ["O", 0.6869, 0.7864, 0.4434], ["O", 0.7148, 0.1416, 0.0252], ["O", 0.7454, 0.7844, 0.1842], ["O", 0.8076, 0.9576, 0.3523], ["Zr", 0.8673, 0.7685, 0.3473], ["Zr", 0.3483, 0.5968, 0.302], ["Zr", 0.1641, 0.3998, 0.6447], ["O", 0.8713, 0.1332, 0.2167], ["O", 0.7178, 0.9088, 0.7482], ["O", 0.3716, 0.4305, 0.9198], ["O", 0.3281, 0.5038, 0.6505], ["O", 0.0579, 0.2335, 0.666], ["O", 0.9434, 0.4007, 0.2487], ["O", 0.0147, 0.7428, 0.4702], ["O", 0.2461, 0.0487, 0.6055], ["O", 0.9333, 0.0768, 0.8095], ["O", 0.8226, 0.2827, 0.4656], ["Zr", 0.0767, 0.5369, 0.2169], ["Zr", 0.4816, 0.3024, 0.8675], ["Si", 0.1494, 0.7744, 0.4161], ["Zr", 0.0166, 0.2354, 0.153], ["O", 0.904, 0.4687, 0.8262], ["O", 0.2729, 0.3082, 0.5193], ["O", 0.4, 0.422, 0.3324], ["O", 0.0306, 0.5226, 0.0244], ["O", 0.5796, 0.127, 0.76], ["O", 0.7863, 0.2425, 0.766], ["Zr", 0.1898, 0.8094, 0.8453], ["Zr", 0.0664, 0.0283, 0.6811], ["O", 0.0546, 0.835, 0.7103], ["Zr", 0.6389, 0.9676, 0.4543], ["O", 0.9704, 0.8866, 0.2046], ["Zr", 0.4096, 0.0227, 0.7233], ["O", 0.1655, 0.3486, 0.1643], ["O", 0.2734, 0.7206, 0.4746], ["O", 0.7355, 0.0845, 0.5471], ["O", 0.0692, 0.2062, 0.3481], ["O", 0.7009, 0.3164, 0.2025]]}, "run_times": ["r²SCAN and HSE06 on the channel's crystal in our DFT code (8 atoms): 15 s on 16 vCPUs (AMD EPYC).", "melt, quench and vibrations of the glass with PET-MAD, 6 runs (99 atoms): 1,009 to 1,249 s each on 4 vCPUs (Intel Xeon).", "r²SCAN relaxation of the glass in our DFT code, 6 runs (99 atoms): 98 to 351 s each on 16 vCPUs (AMD EPYC, Intel Xeon).", "levels of the glass in our DFT code, once with HSE06 and twice with dielectric-dependent PBE0, 6 runs (99 atoms): 183 to 368 s each on 16 vCPUs (AMD EPYC).", "melt and quench of the insulator on the channel with PET-MAD, 10 runs (217 atoms): 1,034 to 1,223 s each on 16 vCPUs (AMD EPYC, Intel Xeon).", "r²SCAN relaxation of the stack in our DFT code, 10 runs (217 atoms): 123 to 203 s each on 16 vCPUs (AMD EPYC)."]}